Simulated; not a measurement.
{"formula": "Sc5Ir4Si10", "space_group": "P4/mbm", "property": "surface energy and work function", "of": {"face": "(1 0 0)", "termination": "half a plane of ScSi2, with Ir at 0.19 Å beneath it as cut"}, "method": {"name": "r²SCAN on a slab", "program": "dft", "known_error": "In our r²SCAN tests, work functions were 0.2 eV too low on average and up to 0.7 (37 faces of 16 crystals), and five elements' mean surface energies within 21% of measurement; compounds' are untested."}, "notes": ["The surface stress is rough: in our test on one face of a metal, it went from 0.8 to 1.9 N/m with the mesh and the thickness.", "The cut leaves half of one plane on each side, and a face that ends in a whole plane can have very different values.", "The cut breaks 23.8 Sc–Si (2.77 to 3.24 Å), 11.9 Sc–Ir (3.05 to 3.14 Å), 6.0 Si–Si (2.31 to 2.65 Å), 4.0 Ir–Si (2.35 Å) and 4.0 Sc–Sc (3.65 Å) bonds per nm², for the two new faces together.", "The slab is bare and stoichiometric. A learned potential (PET-OMat) chose its cut and starting positions, from which r²SCAN relaxed it. A reconstruction may have been missed, and no other thickness was tried.", "The values leave out spin–orbit coupling."], "structure": {"cell": {"a": 12.344, "c": 4.082}, "sites": [["Sc", "2a", 0, 0, 0], ["Sc", "4h", 0.1165, 0.6165, 0.5], ["Sc", "4h", 0.3266, 0.8266, 0.5], ["Ir", "8i", 0.0194, 0.2462, 0], ["Si", "4g", 0.4339, 0.9339, 0], ["Si", "8i", 0.1656, 0.7996, 0], ["Si", "8j", 0.0062, 0.1517, 0.5]], "relaxed_in": "r²SCAN", "starting_structure": "a calculated one from the Materials Project", "slab": {"atoms": 76, "thickness_A": 12.3, "surface_cell": {"a": 8.16, "b": 12.34, "gamma": 90.0}}}, "values": {"surface_energy_J_per_m2": 1.78, "work_function_eV": 4.2, "tensile_surface_stress_averaged_over_directions_N_per_m": 1.5, "outer_atoms_move_out_from_slab_middle_A": {"Si": -0.06, "Sc": -0.26}}, "ground_state": {"method": "r²SCAN", "program": "dft", "energy_above_hull_meV_per_atom": 0, "magnetic_order": "none"}, "notes_on_the_results": {"notes": ["Another cut of this face gives 1.74 J/m², as the mean of its two sides."]}, "run_times": {"this_property": ["The learned potential PET-OMat, first guess at the structure, which DFT may not use (38 atoms): 13 s on 4 vCPUs (AMD EPYC).", "The learned potential PET-OMat, screening and relaxations of candidate slabs, 4 runs: from 90 s (at most 112 atoms, 1 face) to 4.5 min (at most 200 atoms, 5 faces) on 16 vCPUs (AMD EPYC), summing to 12 min.", "r²SCAN relaxation in a fixed cell, 6 runs (cell with vacuum): from 72 s (38 atoms, 27 k-points, 7 steps) to 5.6 min (76 atoms, 27 k-points, 8 steps) on 16 vCPUs (AMD EPYC), summing to 20 min.", "r²SCAN single point, 10 runs: from 38 s (38 atoms, 70 k-points, cell with vacuum) to 3.6 min (76 atoms, 28 k-points, cell with vacuum) on 16 vCPUs (AMD EPYC), summing to 18 min.", "Together these used 14 vCPU-hours.", "These runs were for 6 cuts of its faces together."]}}